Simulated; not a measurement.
{"series": "TiF2*, on the clean faces of conductors", "what_changes": "the face", "about": "These values are gathered from the members' own records, and the series may have further members that aren't given here. A pair of members is compared in the methods that have both. The methods disagree on it if two put it in opposite orders, each by more than any stated margin, and it's otherwise too close to tell if one is within that margin. Signs are counted likewise. A percentage is null where the mean size is within the margin. Agreement between methods doesn't show that they're right.", "quantities": [{"quantity": "the energy of Ti(solid) + 2 HF(g) → TiF2* + H2(g), in eV", "methods_and_checks": ["Plane-wave PAW DFT. rev-vdW-DF2 made the structures and vibrations, from starts that learned potentials proposed, and r²SCAN+rVV10, optB88-vdW and RPBE are single points on those structures. optB88-vdW is close kin to rev-vdW-DF2, so their agreement shows little, and RPBE has no dispersion, so it binds large fragments too weakly. A star marks what is adsorbed. Each fragment is alone in its cell on a clean face, where a film that grows is crowded and rough. Energies are electronic, with no zero-point energy unless they say so. Against 9 binding energies of H, O and small molecules on Ru, Rh and Ir, derived from measurements, the mean absolute error was 0.33 eV (29% of the mean size) in rev-vdW-DF2, 0.49 (43%) in r²SCAN+rVV10, 0.33 (29%) in optB88-vdW and 0.29 (25%) in RPBE. In rev-vdW-DF2, all of them were too strong. RPBE's error is mostly that of NH₃ and two alkanes, which it binds too weakly or not at all. In rev-vdW-DF2, 7 differences between them of over 0.2 eV (0.61 on average) were 25% off, and 100% had the right sign. So rev-vdW-DF2 missed our pass mark (0.2 eV and 25%, with differences under 50% off and 85% right in sign). Trends between faces are barely tested. No measured case had a halogen, a precursor or a large ligand, or was on Mo or a compound. In all 26 whole reactions that were checked against tabulated enthalpies (of metal halides, carbonyls and RuO₄), all four methods put the way from the gaseous precursor to the film too far uphill, by a mean 1.6 to 1.9 eV a molecule (47% to 57% of the mean size). Their spread doesn't show this error, and how it's shared among the steps is unknown."], "members": [{"member": "Al₃Ti(110)", "rev-vdW-DF2": -3.75, "r²SCAN+rVV10": -4.03, "optB88-vdW": -3.96, "RPBE": -3.29}, {"member": "C49-TiSi₂(021)", "note": "It moves an atom of the slab by 1.24 Å, so it doesn't simply lie on the face as that was cut.", "rev-vdW-DF2": -4.01, "r²SCAN+rVV10": -4.33, "optB88-vdW": -4.2, "RPBE": -3.47}, {"member": "C54-TiSi₂(111)", "rev-vdW-DF2": -3.53, "r²SCAN+rVV10": -3.76, "optB88-vdW": -3.7, "RPBE": -3.24}, {"member": "C54-TiSi₂(131)", "rev-vdW-DF2": -5.19, "r²SCAN+rVV10": -5.55, "optB88-vdW": -5.39, "RPBE": -4.62}, {"member": "TiN(100)", "rev-vdW-DF2": -3.72, "r²SCAN+rVV10": -4.1, "optB88-vdW": -4.01, "RPBE": -2.96}, {"member": "Ti₅Si₃(0001)", "note": "It has no spin in r²SCAN+rVV10, which would make the slab a stronger magnet. Its energy includes rev-vdW-DF2's change with spin less the clean slab's, of -0.02 eV. It had the program's warning on its electronic state: unconfirmed state.", "rev-vdW-DF2": -4.6, "r²SCAN+rVV10": -4.92, "optB88-vdW": -4.74, "RPBE": -3.95}, {"member": "γ-TiAl(110)", "note": "It has a moment, but r²SCAN+rVV10 would make the whole slab a magnet. So that method ran without spin, and its energy includes rev-vdW-DF2's change with spin, of -0.01 eV. It has a moment in RPBE that differs from rev-vdW-DF2's by over 2 μB, so that energy may include the slab's own magnetism.", "rev-vdW-DF2": -3.95, "r²SCAN+rVV10": -4.25, "optB88-vdW": -4.16, "RPBE": -3.56}], "agreement": {"margin": 0.05, "all methods but RPBE": {"on_each_member's_sign": {"agree": 7, "disagree": 0}, "on_each_pair's_order": {"agree": 19, "disagree": 0, "too_close_to_tell": 2}}, "all methods": {"on_each_member's_sign": {"agree": 7, "disagree": 0}, "on_each_pair's_order": {"agree": 17, "disagree": 3, "too_close_to_tell": 1}}, "r²SCAN+rVV10 against rev-vdW-DF2": {"on_each_member's_sign": {"agree": 7, "disagree": 0}, "on_each_pair's_order": {"agree": 20, "disagree": 0, "too_close_to_tell": 1}, "mean_difference": -0.313, "mean_absolute_difference_as_percent_of_the_mean_size": 7.6, "mean_absolute_difference_in_changes_between_members_as_percent_of_their_mean_size": 9.0}, "optB88-vdW against rev-vdW-DF2": {"on_each_member's_sign": {"agree": 7, "disagree": 0}, "on_each_pair's_order": {"agree": 19, "disagree": 0, "too_close_to_tell": 2}, "mean_difference": -0.201, "mean_absolute_difference_as_percent_of_the_mean_size": 4.9, "mean_absolute_difference_in_changes_between_members_as_percent_of_their_mean_size": 7.9}, "RPBE against rev-vdW-DF2": {"on_each_member's_sign": {"agree": 7, "disagree": 0}, "on_each_pair's_order": {"agree": 17, "disagree": 2, "too_close_to_tell": 2}, "mean_difference": 0.523, "mean_absolute_difference_as_percent_of_the_mean_size": 12.7, "mean_absolute_difference_in_changes_between_members_as_percent_of_their_mean_size": 29.1}}}]}